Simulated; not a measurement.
{"formula": "RbZnBP2O8", "space_group": "P-1", "property": "Seebeck coefficient against doping and temperature", "of": {"carriers": "holes"}, "method": {"name": "Boltzmann equation at a constant relaxation time, on r²SCAN's bands with spin–orbit coupling", "program": "The DFT code and BoltzTraP2 26.3.1", "known_error": "In our only tests with gaps over 1 eV in r²SCAN, on three oxides and TiCoSb, whose gaps reach 2.2 eV, it fell short of all 14 measured coefficients, typically by a third."}, "notes": ["BoltzTraP2 interpolated the bands from 168 k-points that symmetry leaves distinct, and misses further points near the edges by about 2 meV.", "Each mass is that of one parabolic band with as many holes and the same conductivity or Seebeck coefficient.", "The values without an axis are for grains of all orientations side by side. In so low a symmetry the axes are the conductivity's principal ones, which are found anew at each doping and temperature.", "While one sign of carrier conducts, the coefficient depends on how the relaxation time changes with energy, and not on its length. The second set of values has scattering in proportion to the density of states, which in doped crystals missed measurements by more, nearly always falling short, and sometimes had the wrong sign.", "Doping only moves the Fermi level in the static crystal's bands, which is crude at 10²¹ per cm³. Phonon drag and polarons are left out, and whether the crystal can be so doped or so heated isn't calculated.", "The remaining notes are on the crystal's structure and ground state.", "The gap in r²SCAN is typically 20 to 30% too narrow, by our tests."], "caution": "Some of these results are doubtful; see the notes after them.", "structure": {"cell": {"a": 7.46, "b": 7.632, "c": 7.855, "alpha": 118.78, "beta": 101.7, "gamma": 103.62}, "sites": [["Rb", "2i", 0.229, 0.3367, 0.0852], ["Zn", "2i", 0.3016, 0.7058, 0.7585], ["B", "2i", 0.2016, 0.9251, 0.4314], ["P", "2i", 0.0499, 0.2211, 0.4158], ["P", "2i", 0.465, 0.8877, 0.2234], ["O", "2i", 0.0519, 0.7515, 0.4225], ["O", "2i", 0.0935, 0.818, 0.7797], ["O", "2i", 0.095, 0.0127, 0.3353], ["O", "2i", 0.2379, 0.4206, 0.5201], ["O", "2i", 0.3036, 0.8139, 0.3005], ["O", "2i", 0.3356, 0.0967, 0.6467], ["O", "2i", 0.4118, 0.6993, 0.0009], ["O", "2i", 0.4808, 0.1006, 0.2484]], "relaxed_in": "r²SCAN", "starting_structure": "a measured one from the Crystallography Open Database"}, "values": {"net_doping_per_cm3": [1e+18, 1e+19, 1e+20, 1e+21], "seebeck_coefficient_microvolt_per_K": {"300 K": [790, 591, 393, 194], "600 K": [845, 647, 448, 250], "900 K": [880, 681, 483, 285]}, "seebeck_coefficient_with_scattering_by_density_of_states_microvolt_per_K": {"300 K": [790, 592, 394, 200], "600 K": [848, 649, 451, 253], "900 K": [886, 687, 489, 291]}, "seebeck_coefficient_by_axis_microvolt_per_K": {"best conducting": {"300 K": [767, 569, 372, 218], "600 K": [862, 664, 465, 265], "900 K": [887, 688, 490, 290]}, "second": {"300 K": [816, 618, 418, 181], "600 K": [840, 642, 443, 247], "900 K": [884, 686, 488, 291]}, "third": {"300 K": [788, 589, 390, 177], "600 K": [820, 622, 423, 224], "900 K": [856, 657, 459, 261]}}, "conductivity_over_relaxation_time_1e18_per_ohm_m_s": {"300 K": [0.0014, 0.014, 0.14, 1.3], "600 K": [0.001, 0.01, 0.1, 0.97], "900 K": [0.00084, 0.0084, 0.083, 0.81]}, "conductivity_over_relaxation_time_by_axis_1e18_per_ohm_m_s": {"best conducting": {"300 K": [0.0017, 0.017, 0.16, 1.5], "600 K": [0.0013, 0.013, 0.13, 1.3], "900 K": [0.0011, 0.011, 0.11, 1.1]}, "second": {"300 K": [0.0015, 0.015, 0.15, 1.4], "600 K": [0.001, 0.01, 0.1, 0.97], "900 K": [0.00085, 0.0085, 0.085, 0.82]}, "third": {"300 K": [0.0011, 0.011, 0.11, 1.0], "600 K": [0.0007, 0.007, 0.069, 0.64], "900 K": [0.00051, 0.0051, 0.051, 0.48]}}, "fermi_level_below_the_valence_band_top_eV": {"300 K": [-0.19, -0.13, -0.07, -0.01], "600 K": [-0.43, -0.31, -0.19, -0.06], "900 K": [-0.67, -0.49, -0.31, -0.13]}, "conductivity_mass_in_electron_masses": {"300 K": [20, 20, 20, 22], "600 K": [28, 28, 28, 29], "900 K": [34, 34, 34, 35]}, "seebeck_mass_in_electron_masses": {"300 K": [9.9, 9.9, 9.8, 9.1], "600 K": [7.6, 7.6, 7.6, 7.3], "900 K": [6.6, 6.6, 6.6, 6.5]}, "highest_power_factor_over_relaxation_time_1e10_W_per_m_K2_s": {"300 K": 4.9, "600 K": 6.1, "900 K": 6.6}, "doping_at_that_power_factor_per_cm3": {"300 K": 1e+21, "600 K": 1e+21, "900 K": 1e+21}, "seebeck_coefficient_at_that_power_factor_microvolt_per_K": {"300 K": 194, "600 K": 250, "900 K": 285}, "gap_of_these_bands_eV": 5.75}, "ground_state": {"method": "r²SCAN", "program": "dft", "energy_above_hull_meV_per_atom": 0, "magnetic_order": "none"}, "notes_on_the_results": {"notes": ["The holes are so heavy that they may hop rather than move in bands, which the calculation assumes.", "The bands have a gap of 5.75 eV, against a gap of 5.75 eV without spin–orbit coupling.", "Within 0.3 eV of their top, the valence bands have maxima at the zone-boundary point k = (0, 0.5, −0.5) (one valley), at the zone-boundary point k = (0.5, −0.5, 0.5) (one valley, 0.12 eV lower), at the zone-boundary point k = (0.5, −0.5, 0.5) (one valley, 0.18 eV lower), at the zone-boundary point k = (0.5, 0, −0.5) (one valley, 0.23 eV lower) and further off at other points. Here k is in the reciprocal axes of the conventional cell. Valleys with a barrier of under 15 meV between them count as one.", "The highest power factor is sought among the dopings of 10¹⁷ to 10²¹ per cm³ that give the coefficient the carriers' own sign, and leave the Fermi level within 0.5 eV of the gap. At 300, 600 and 900 K it is still rising at one of those limits."]}, "run_times": {"this_property": ["r²SCAN+SOC single point with band energies, 3 runs (26 atoms, 3×3×3 k-mesh): from 37 s (bands at 20 k-points) to 2.0 min (bands at 125 k-points) on 16 vCPUs (Intel Xeon), summing to 4.1 min.", "BoltzTraP2, band interpolation and Boltzmann transport (26 atoms, 14 bands, 168 irreducible k-points): 6 s on 4 vCPUs (AMD EPYC).", "BoltzTraP2, band interpolation and search for valleys (26 atoms, 14 bands, 168 irreducible k-points): 3 s on 4 vCPUs (AMD EPYC).", "Together these used 67 vCPU-minutes."]}}